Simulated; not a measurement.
{"formula": "Ti3Rh2Pt", "space_group": "Cmmm", "property": "electric field gradients and quadrupole couplings", "method": {"name": "r²SCAN", "program": "dft", "known_error": "These runs use the DFT code's usual PAW data, as the ground state did."}, "notes": ["The gradients are for atoms at rest. Vzz is the tensor's principal value of largest size. A coupling is the size of eQVzz/h, for the isotope's tabulated quadrupole moment Q (Stone, IAEA, INDC(NDS)-0833, 2021). A site's number counts its element's sites in the structure's order.", "Spin–orbit coupling is left out, which can move the gradients at and beside Pt. In our tests it moved some heavy elements' by next to nothing, and Bi's in Bi₂Se₃ by over half.", "We haven't compared a gradient at Pt with measurement, so the known error doesn't cover it.", "The gradients are those of the magnetic state, whose order, uneven filling of the orbitals or slight distortion can give a site a gradient or an asymmetry that the structure's symmetry forbids. Where it makes a site's atoms differ, the largest is given. An NQR line leaves out the hyperfine field of that order, which would split it."], "caution": "Some of these results are doubtful; see the notes after them.", "structure": {"cell": {"a": 4.081, "b": 12.215, "c": 3.601}, "sites": [["Ti", "2a", 0, 0, 0], ["Ti", "4i", 0, 0.3312, 0], ["Rh", "4j", 0, 0.166, 0.5], ["Pt", "2c", 0.5, 0, 0.5]], "relaxed_in": "r²SCAN", "starting_structure": "a calculated one from the Alexandria database"}, "values": {"sites": {"Ti1": {"Vzz_1e21_V_per_m2": 0.71, "asymmetry": 0.15, "isotope": "49Ti", "quadrupole_coupling_size_MHz": 4.26, "highest_NQR_line_MHz": 0.91}, "Ti2": {"Vzz_1e21_V_per_m2": -0.27, "asymmetry": 0.91, "isotope": "49Ti", "quadrupole_coupling_size_MHz": 1.62, "highest_NQR_line_MHz": 0.316}, "Rh": {"Vzz_1e21_V_per_m2": 3.91, "asymmetry": 0.06}, "Pt": {"Vzz_1e21_V_per_m2": 6.1, "asymmetry": 0.08, "Vzz_axis": "along c"}}}, "ground_state": {"method": "r²SCAN", "program": "dft", "energy_above_hull_meV_per_atom": 28, "magnetic_order": "antiferromagnetic"}, "notes_on_the_results": {"notes": ["By Löwdin's projections in the DFT code, Pt's d orbitals hold 8.89 electrons, and dxy + dx²−y² − (dxz + dyz)/2 − dz² is −0.02, with z along the axis of Vzz. These counts move charge from anions to cations, so they compare only between sites with like neighbours, and to about 0.03 electron. A positive imbalance makes Vzz more positive, but uneven p orbitals, which aren't counted, often outweigh it.", "The gradient at Pt is what is left of large parts that cancel.", "At Ti1, Ti2 and Rh, a coarser mesh of k-points may change the gradient by up to a quarter, or by 0.04 × 10²¹ V/m² where it is small.", "Where the asymmetry is near 1, Vzz's sign and axis say little.", "The remaining notes are on the crystal's structure and ground state.", "DFT often gives a metal weak moments that the real one lacks, so this one's may not be real."]}, "run_times": {"this_property": ["r²SCAN single point with electric field gradients (12 atoms, 1,120 k-points, spin-polarised): 56 s on 16 vCPUs (Intel Xeon).", "r²SCAN single point with electric field gradients on a coarser k-mesh as a check (12 atoms, 480 k-points, spin-polarised): 2.2 min on 4 vCPUs (Intel Xeon).", "r²SCAN single point (12 atoms, 480 k-points, spin-polarised): 28 s on 16 vCPUs (AMD EPYC).", "Together these used 31 vCPU-minutes."]}}